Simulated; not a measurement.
{"formula": "LiGdO2", "space_group": "Pnma", "property": "phonon spectrum", "method": {"name": "harmonic phonons by finite displacements in r²SCAN", "program": "The DFT code for the forces and phonopy 4.13 for the interpolation, with our own scripts for the force constants and sums", "known_error": "In our tests of r²SCAN on magnetic insulators, mostly with a U, the highest optical frequency at Γ, without any longitudinal shift, was typically 1% from the measured one and at worst 35% (17 crystals), and the entropy, which lacks the spins' part, up to 22% too low (4)."}, "notes": ["The force constants are from frozen waves at 8 distinct wavevectors, on a superlattice that is at least 6 Å across.", "The LO–TO splitting is from Born charges and ε∞ found by perturbation theory with PBEsol, on the crystal as relaxed in PBEsol, so the longitudinal modes and the highest frequency are less sure than the rest.", "The optical frequencies at Γ are without the shift of the longitudinal modes.", "On a superlattice under 10 Å across the displacements may be off by 5% or more, since it has few of the long waves on which they rest.", "The sums over the modes are given whether or not the crystal survives to each temperature, and leave out anharmonicity, thermal expansion and the spins' part.", "An instability between the calculated wavevectors could be missed, as could a weak one to a uniform strain.", "The Debye temperature is that of a Debye spectrum with the same mean frequency, and can lie far from the usual one, which rests on the sound waves.", "The dispersion's lines are in the reciprocal axes of the conventional cell, and run from Γ up to the wave that doubles the primitive cell. A point with * is interpolated, which is least sure for the lowest branches, and can make a real mode imaginary. At ζ = 0 the longitudinal modes have their shift for that direction. On a superlattice under 10 Å across, a low mode with * can be off by half or more, as one was in our test of HfVGe.", "Wavevectors q are in the reciprocal axes of the conventional cell.", "The remaining notes are on the crystal's structure and ground state.", "The gap in r²SCAN is typically 20 to 30% too narrow, by our tests.", "r²SCAN can choose the wrong magnetic order, or give one to a crystal that really has none."], "structure": {"cell": {"a": 11.358, "b": 3.429, "c": 5.306}, "sites": [["Li", "4c", 0.0646, 0.25, 0.096], ["Gd", "4c", 0.3595, 0.25, 0.045], ["O", "4c", 0.0269, 0.25, 0.7448], ["O", "4c", 0.2019, 0.25, 0.2994]], "relaxed_in": "r²SCAN", "starting_structure": "a calculated one from the Materials Project"}, "values": {"has_imaginary_modes": false, "highest_frequency_cm-1": 684, "optical_frequencies_at_gamma_cm-1": [56, 74, 77, 90, 112, 140, 143, 146, 153, 194, 195, 227, 228, 236, 237, 248, 260, 260, 301, 302, 316, 330, 347, 347, 351, 359, 363, 368, 372, 375, 379, 380, 405, 429, 464, 466, 482, 487, 513, 566, 587, 593, 615, 615, 662], "highest_longitudinal_frequency_at_gamma_cm-1": 683, "frequencies_at_zone_boundary_cm-1": {"q = (1/2, 0, 0)": [36, 36, 47, 47, 82, 82, 85, 85, 133, 133, 156, 156, 194, 194, 232, 232, 246, 246, 260, 260, 287, 287, 319, 319, 350, 350, 353, 353, 359, 359, 371, 371, 375, 375, 394, 394, 465, 465, 485, 485, 513, 513, 588, 588, 615, 615, 661, 661], "q = (0, 0, 1/2)": [62, 62, 77, 77, 81, 81, 104, 104, 115, 115, 163, 163, 196, 196, 233, 233, 235, 235, 273, 273, 291, 291, 322, 322, 327, 327, 330, 330, 356, 356, 356, 356, 387, 387, 407, 407, 417, 417, 487, 487, 528, 528, 562, 562, 632, 632, 683, 683], "q = (1/2, 0, 1/2)": [62, 62, 77, 77, 80, 80, 91, 91, 142, 142, 148, 148, 196, 196, 233, 233, 235, 235, 273, 273, 286, 286, 322, 322, 327, 327, 333, 333, 356, 356, 363, 363, 387, 387, 392, 392, 423, 423, 489, 489, 534, 534, 554, 554, 632, 632, 683, 683], "q = (0, 1/2, 1/2)": [85, 85, 85, 85, 104, 104, 114, 114, 188, 188, 193, 193, 227, 227, 233, 233, 276, 276, 292, 292, 294, 294, 296, 296, 332, 332, 350, 350, 354, 354, 358, 358, 412, 412, 432, 432, 473, 473, 488, 488, 516, 516, 542, 542, 604, 604, 604, 604], "q = (1/2, 1/2, 1/2)": [85, 85, 85, 85, 109, 109, 109, 109, 190, 190, 190, 190, 230, 230, 230, 230, 285, 285, 285, 285, 296, 296, 296, 296, 338, 338, 338, 338, 359, 359, 359, 359, 422, 422, 422, 422, 479, 479, 479, 479, 531, 531, 531, 531, 604, 604, 604, 604], "q = (0, 1/2, 0)": [96, 96, 100, 100, 107, 107, 120, 120, 179, 179, 191, 191, 237, 237, 242, 242, 276, 276, 280, 280, 311, 311, 311, 311, 334, 334, 352, 352, 369, 369, 384, 384, 410, 410, 418, 418, 454, 454, 473, 473, 533, 533, 536, 536, 594, 594, 613, 613], "q = (1/2, 1/2, 0)": [99, 99, 99, 99, 113, 113, 113, 113, 185, 185, 185, 185, 240, 240, 240, 240, 278, 278, 278, 278, 311, 311, 311, 311, 344, 344, 344, 344, 376, 376, 376, 376, 415, 415, 415, 415, 462, 462, 462, 462, 534, 534, 534, 534, 605, 605, 605, 605]}, "dispersion_cm-1": {"(ζ, 0, 0)": {"ζ = 0": [0, 0, 0, 56, 74, 77, 90, 116, 140, 143, 146, 153, 194, 195, 228, 236, 237, 248, 259, 260, 287, 301, 302, 330, 347, 347, 351, 352, 359, 363, 368, 372, 375, 379, 380, 407, 464, 466, 482, 487, 509, 513, 584, 593, 615, 615, 648, 662], "ζ = 1/4*": [19, 24, 43, 50, 66, 80, 89, 116, 122, 142, 154, 154, 194, 195, 229, 235, 240, 248, 260, 260, 287, 292, 310, 327, 348, 349, 351, 353, 358, 362, 369, 372, 374, 377, 385, 403, 464, 466, 483, 487, 511, 514, 586, 591, 615, 615, 653, 663], "ζ = 1/2": [36, 36, 47, 47, 82, 82, 85, 85, 133, 133, 156, 156, 194, 194, 232, 232, 246, 246, 260, 260, 287, 287, 319, 319, 350, 350, 353, 353, 359, 359, 371, 371, 375, 375, 394, 394, 465, 465, 485, 485, 513, 513, 588, 588, 615, 615, 661, 661]}, "(0, ζ, 0)": {"ζ = 0": [0, 0, 0, 56, 74, 77, 90, 112, 140, 143, 146, 153, 194, 195, 227, 236, 237, 248, 259, 260, 301, 302, 316, 330, 333, 347, 347, 351, 363, 368, 372, 375, 379, 380, 405, 429, 464, 466, 482, 487, 513, 554, 566, 587, 593, 615, 615, 662], "ζ = 1/4*": [61, 62, 65, 106, 113, 124, 125, 134, 151, 152, 156, 169, 207, 221, 234, 236, 268, 270, 287, 290, 309, 311, 315, 322, 328, 337, 341, 355, 360, 369, 377, 380, 407, 407, 412, 443, 447, 447, 473, 477, 515, 543, 555, 562, 579, 607, 609, 631], "ζ = 1/2": [96, 96, 100, 100, 107, 107, 120, 120, 179, 179, 191, 191, 237, 237, 242, 242, 276, 276, 280, 280, 311, 311, 311, 311, 334, 334, 352, 352, 369, 369, 384, 384, 410, 410, 418, 418, 454, 454, 473, 473, 533, 533, 536, 536, 594, 594, 613, 613]}, "(0, 0, ζ)": {"ζ = 0": [0, 0, 0, 56, 74, 77, 90, 112, 140, 144, 146, 153, 194, 195, 227, 228, 236, 248, 253, 259, 260, 302, 316, 330, 335, 347, 347, 351, 359, 363, 368, 372, 375, 379, 401, 405, 429, 464, 482, 486, 487, 566, 587, 589, 593, 615, 662, 683], "ζ = 1/4*": [40, 50, 60, 67, 78, 79, 88, 100, 129, 131, 158, 160, 195, 196, 223, 230, 236, 244, 264, 265, 281, 286, 322, 330, 336, 338, 339, 345, 351, 358, 361, 367, 380, 383, 406, 411, 423, 424, 482, 487, 511, 540, 571, 580, 620, 625, 673, 684], "ζ = 1/2": [62, 62, 77, 77, 81, 81, 104, 104, 115, 115, 163, 163, 196, 196, 233, 233, 235, 235, 273, 273, 291, 291, 322, 322, 327, 327, 330, 330, 356, 356, 356, 356, 387, 387, 407, 407, 417, 417, 487, 487, 528, 528, 562, 562, 632, 632, 683, 683]}}, "density_of_states": {"bin_width_cm-1": 40, "percent_of_modes": [0, 4, 10, 7, 5, 7, 6, 10, 12, 8, 7, 4, 5, 6, 2, 6, 1, 0]}, "mean_frequency_cm-1": 324, "mean_frequency_by_element_cm-1": {"Li": 410, "Gd": 137, "O": 375}, "debye_temperature_of_the_mean_frequency_K": 622, "widest_gap_cm-1": 0, "zero_point_energy_meV_per_atom": 60.3, "vibrational_free_energy_meV_per_atom": {"50 K": 60, "100 K": 58, "200 K": 49, "298 K": 31, "600 K": -60, "1000 K": -237}, "vibrational_entropy_J_per_K_mol_atoms": {"50 K": 1.5, "100 K": 5.1, "200 K": 13.5, "298 K": 20.7, "600 K": 36.1, "1000 K": 48.3}, "isochoric_heat_capacity_J_per_K_mol_atoms": {"50 K": 3.1, "100 K": 8.1, "200 K": 16.1, "298 K": 19.9, "600 K": 23.5, "1000 K": 24.4}, "isochoric_specific_heat_at_298_K_J_per_g_K": 0.406, "mean_on_site_force_constant_N_per_m": {"Li": 79, "Gd": 233, "O": 145}, "rms_displacement_along_one_axis_at_298_K_Å": {"Li": 0.121, "Gd": 0.07, "O": 0.082}, "rms_displacement_along_one_axis_at_0_K_Å": {"Li": 0.085, "Gd": 0.031, "O": 0.057}, "rms_displacement_by_axis_at_298_K_Å": {"Li": {"a": 0.108, "b": 0.152, "c": 0.095}, "Gd": {"a": 0.069, "b": 0.063, "c": 0.078}, "O": {"a": 0.082, "b": 0.082, "c": 0.081}}}, "ground_state": {"method": "r²SCAN", "program": "dft", "energy_above_hull_meV_per_atom": 0, "magnetic_order": "antiferromagnetic"}, "notes_on_the_results": {"notes": ["The zone's boundary is listed only where a wave doubles the cell. The softest mode there has 82% of its kinetic energy on Gd and 14% on O, and moves the atoms mostly along b.", "The spectrum has no gap wider than 6 cm⁻¹.", "The forces are those of its calculated antiferromagnetic order at 0 K."]}, "run_times": {"this_property": ["r²SCAN single point (16 atoms, 64 k-points, spin-polarised): 40 s on 4 vCPUs (AMD EPYC).", "r²SCAN single point, 64 runs (spin-polarised): from 11 s (16 atoms, 64 k-points) to 43 s (32 atoms, 32 k-points) on 16 vCPUs, summing to 27 min.", "PBEsol single point, 2 runs (16 atoms, spin-polarised): 15 s (48 k-points) and 31 s (216 k-points) on 4 vCPUs (AMD EPYC).", "PBEsol relaxation (16 atoms, 48 k-points, spin-polarised, 7 steps): 24 s on 4 vCPUs (AMD EPYC).", "PBEsol single point with band energies, 2 runs (16 atoms, 216 k-points, spin-polarised): 12 s (bands at 14 k-points) and 21 s (bands at 91 k-points) on 16 vCPUs (AMD EPYC).", "PBEsol DFPT permittivity and Born charges with their ground state (16 atoms, 48 k-points, further k-points of its own for the field's response, spin-polarised): 37 s on 16 vCPUs (AMD EPYC).", "phonopy, phonon spectrum and thermal properties from given force constants (16 atoms): 3 s on 4 vCPUs (AMD EPYC).", "phonopy, phonon density of states from given force constants (16 atoms): 2 s on 4 vCPUs (AMD EPYC).", "phonopy, phonon dispersion from given force constants (16 atoms): 1 s on 4 vCPUs (AMD EPYC).", "Together these used 7.5 vCPU-hours."]}}